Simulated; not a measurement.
{"formula": "Pm6TcO12", "space_group": "R-3", "property": "effective masses", "method": {"name": "r²SCAN without spin–orbit coupling or phonons, as the bare bands' conductivity masses, averaged over each edge's carriers at 300 K", "program": "Our DFT code and BoltzTraP2 26.3.1"}, "notes": ["A carrier's mass is the harmonic mean over directions.", "The distance to the next band is the least at one k-point, among the states within 0.1 eV of the edge.", "A density-of-states mass is that of one band with both spins which would hold as many carriers.", "Real 4f levels, which are left out, can lie within the gap, and then take the place of a band edge.", "The moments are held in their order, which a real crystal may have lost at 300 K. Another order, even of nearly the same energy, can halve or double a heavy mass.", "Coordinates of k are in the reciprocal axes of the conventional cell.", "The remaining notes are on the crystal's structure and ground state.", "Pm is calculated as trivalent, with its 4f electrons held in the core, so their moment and levels are left out. Its PAW file is pslibrary's, regenerated with an added f projector that was set by agreement with VASP.", "r²SCAN can choose the wrong magnetic order, or give one to a crystal that really has none."], "caution": "Some of these results are doubtful; see the notes after them.", "values": {"electron_mass_mₑ": 6.9, "electron_masses_by_direction_mₑ": {"in the ab plane": 8.2, "along c": 5.2}, "electron_density_of_states_mass_mₑ": 6.5, "effective_density_of_conduction_states_at_300_K_per_cm3": 4.1e+20, "conduction_bottom_at": "zone-boundary point k = (0.5, 0, 0.5)", "distance_to_the_next_conduction_band_of_its_spin_eV": 0.0, "distance_to_the_conduction_bottom_of_the_other_spin_eV": 0.4, "hole_mass_mₑ": 9.5, "hole_masses_by_direction_mₑ": {"in the ab plane": 36, "along c": 3.8}, "hole_density_of_states_mass_mₑ": 13, "effective_density_of_valence_states_at_300_K_per_cm3": 1.1e+21, "valence_top_at": "zone-boundary point k = (0.5, 0, 0.5)", "distance_to_the_next_valence_band_of_its_spin_eV": 0.94, "distance_to_the_valence_top_of_the_other_spin_eV": 1.02}, "structure": {"cell": {"a": 10.046, "c": 9.638}, "sites": [["Pm", "18f", 0.0464, 0.2572, 0.6453], ["Tc", "3a", 0, 0, 0], ["O", "18f", 0.0368, 0.2259, 0.4031], ["O", "18f", 0.0407, 0.1801, 0.8925]], "relaxed_in": "r²SCAN", "starting_structure": "a calculated one from the Open Quantum Materials Database"}, "ground_state": {"method": "r²SCAN", "program": "our DFT code", "energy_above_hull_meV_per_atom": 6, "magnetic_order_without_4f_moments": "ferromagnetic", "kind_of_order_is_decided_in_this_method": false}, "notes_on_the_results": {"notes": ["The gap of these bands, 0.36 eV, is well under HSE06's, 1.63, but HSE06 can overstate the gaps of such compounds, so either may be the nearer.", "The real crystal may be a metal, without these band edges.", "The remaining notes are on the crystal's structure and ground state.", "The magnetic order is undecided, since the lowest states are too close to rank with confidence.", "Without a U, the gap in r²SCAN of a compound with moments on an open d shell can be several times too narrow."], "on_the_method": {"known_error": "We have no test on magnets or on bands as narrow as its electrons' and holes', whose masses depend strongly on the functional, and whose real carriers often hop as small polarons."}}, "run_times": {"this_property": ["Our DFT code, r²SCAN single point with band energies, 6 runs (19 atoms, 160 k-points, spin-polarised): from 17 s (bands at 16 k-points) to 76 s (bands at 320 k-points) on 16 vCPUs, summing to 4.0 min.", "BoltzTraP2, band interpolation and Boltzmann transport (19 atoms, 5 bands, 259 irreducible k-points): 4 s on 4 vCPUs (AMD EPYC).", "Together these used 64 vCPU-minutes."]}}